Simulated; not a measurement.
{"formula": "NaTlCe2Te4", "space_group": "P2/m", "property": "band gap", "method": {"name": "HSE06, without phonons or spin–orbit coupling", "program": "dft", "known_error": "We have no test on such magnets, and in our tests on 44 magnetic insulators of 3d metals HSE06 missed the measured gap by 0.7 eV on average."}, "notes": ["The least direct gap is taken within one spin.", "Spin–orbit coupling, which is left out, may narrow this gap.", "In our tests on 202 insulators with thallium, it took 0.15 eV off the gap in the median, and up to 1.0.", "HSE06 with spin–orbit coupling isn't set up here for magnets.", "Coordinates of k are in the reciprocal axes of the conventional cell.", "The remaining notes are on the crystal's structure and ground state.", "r²SCAN leaves the 4f electron of trivalent Ce at the Fermi level, which can make an insulator a metal. A partly filled 4f shell has several states in r²SCAN, and a calculation can end in one that is up to 0.1 eV per atom above the lowest.", "r²SCAN+rVV10 can choose the wrong magnetic order, or give one to a crystal that really has none."], "caution": "The crystal's structure or ground state is in some doubt; see the notes after the results.", "structure": {"cell": {"a": 7.966, "b": 4.591, "c": 8.195, "beta": 108.94}, "sites": [["Na", "1a", 0, 0, 0], ["Tl", "1e", 0.5, 0.5, 0], ["Ce", "1f", 0, 0.5, 0.5], ["Ce", "1g", 0.5, 0, 0.5], ["Te", "2m", 0.2408, 0, 0.7294], ["Te", "2n", 0.2525, 0.5, 0.2667]], "relaxed_in": "r²SCAN+rVV10", "starting_structure": "a calculated one from the Alexandria database"}, "values": {"band_gap_eV": 1.36, "gap_type": "between opposite spins", "valence_top_at": "zone-boundary point k = (0, 0, 0.5)", "conduction_bottom_at": "zone-boundary point k = (0.5, 0.5, −0.5)", "least_direct_gap_eV": 1.76, "least_direct_gap_at": "zone-boundary point k = (0, 0, 0.5)", "band_gap_with_spin_orbit_eV": null}, "ground_state": {"method": "r²SCAN+rVV10", "program": "dft", "energy_above_hull_meV_per_atom": 12, "band_gap_eV": 0.81, "magnetic_order": "ferromagnetic", "kind_of_order_is_decided_in_this_method": false}, "notes_on_the_results": {"notes": ["The valence top is in the minority spin, and the conduction bottom in the other.", "The remaining notes are on the crystal's structure and ground state.", "The magnetic order is undecided, since the states that were compared may fill their orbitals differently."]}, "run_times": {"this_property": ["HSE06 single point with band energies (8 atoms, 45 k-points, bands at 8 k-points, spin-polarised): 19 min on 16 vCPUs (Intel Xeon)."]}}